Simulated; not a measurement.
{"formula": "Ti3Au2Al3", "space_group": "Pmmm", "property": "orbital make-up of the electronic states", "method": {"name": "r²SCAN, with Löwdin's projections of the states", "program": "our DFT code", "known_error": "In our tests on 61 crystals, our DFT code and VASP agreed within 0.05 eV on a centre and 1 point on a share nine times in ten, but another choice of orbitals often changes a share by 10 to 60% of itself, and typically moves a centre by 0.1 eV, or by 0.3 for an early metal's d and 0.7 for a metal's p."}, "notes": ["Our DFT code projects the states on free atoms' orbitals, made orthogonal by Löwdin's method, and our own script averages over energy, so counts and shares are approximate.", "A shell's centre is the mean energy of the middle 80% of its filled states, over all its element's atoms, and its marks are the means around their 10% and 90% points. Its count includes its share of the bonds, so a formally empty shell has one too.", "Energies are from the Fermi level, and states are counted down to −12 eV, or −17 for Ti 3d and Al 3p. A shell may have gaps between its marks, so its centre is a mean and needn't be a level. Weight in a distant band can pull a mark far out, and the centre too.", "Densities of states are of both spins, and are converged to about 5%, except beside narrow peaks and in dips. Those at the Fermi level are averaged over about 0.1 eV, so beside a steep edge they take in its tail.", "The rest of the states lies in shells that aren't named, such as most elements' outer s, or in no orbital, as between the atoms. Most metals' empty p shells aren't projected on, so their neighbours' counts and shares take in part of that weight.", "These states are calculated without spin–orbit coupling, which would split Au 5d.", "The remaining notes are on the crystal's structure and ground state.", "r²SCAN can give a metal moments that are too large, or that the real one lacks, and can choose the wrong order."], "structure": {"cell": {"a": 4.053, "b": 4.117, "c": 7.7}, "sites": [["Ti", "1a", 0, 0, 0], ["Ti", "2s", 0.5, 0, 0.2531], ["Au", "2r", 0, 0.5, 0.2522], ["Al", "1c", 0, 0, 0.5], ["Al", "1f", 0.5, 0.5, 0], ["Al", "1h", 0.5, 0.5, 0.5]], "relaxed_in": "r²SCAN", "starting_structure": "a calculated one from the Alexandria database"}, "values": {"filled_shells": {"Ti 3d": {"electrons_per_atom": 3.0, "centre_eV": -1.73, "lower_mark_eV": -5.2, "upper_mark_eV": -0.4}, "Au 5d": {"electrons_per_atom": 9.5, "centre_eV": -5.74, "lower_mark_eV": -6.6, "upper_mark_eV": -4.0}, "Al 3p": {"electrons_per_atom": 2.5, "centre_eV": -3.59, "lower_mark_eV": -7.5, "upper_mark_eV": -0.9}}, "states_at_the_fermi_level_per_eV_per_atom": 0.39, "mean_states_per_eV_per_atom_in_ranges_from_the_fermi_level": {"−1.5 to 0 eV": 0.61, "−0.3 to 0 eV": 0.44, "0 to 0.3 eV": 0.44, "0 to 1.5 eV": 0.73}, "shares_at_the_fermi_level_percent": {"Ti 3d": 69, "Al 3p": 14, "Au 5d": 6, "the rest": 11}, "states_at_the_fermi_level_per_eV_per_atom_of_its_element": {"Ti 3d": 0.72, "Au 5d": 0.094, "Al 3p": 0.15}}, "ground_state": {"method": "r²SCAN", "program": "our DFT code", "energy_above_hull_meV_per_atom": 12, "magnetic_order": "antiferromagnetic"}, "notes_on_the_results": {"notes": ["Within 1.5 eV of the Fermi level the density of states, per eV and atom and averaged over about 0.1 eV, is highest (1.14) at the upper end of that range. Within 1.5 eV of the Fermi level it is lowest (0.39) at −0.05 eV."]}, "run_times": {"this_property": ["Our DFT code, r²SCAN single point with density of states (16 atoms, 225 k-points, 1,296-point k-mesh for the density of states, spin-polarised): 95 s on 16 vCPUs (AMD EPYC)."]}}